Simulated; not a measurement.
{"formula": "Ta5W4Mo", "space_group": "P4/mmm", "property": "optical response and colour of a metal", "method": {"name": "r²SCAN", "program": "dft", "known_error": "In our tests on 21 metals, its reflectance near 633 nm missed the measured one by 4 percentage points in the median, but by 19 to 28 in copper, TiN and AuAl₂, and in an earlier test by 38 in VN."}, "notes": ["The spectrum is that of independent particles, without local fields or spin–orbit coupling. The free electrons' damping isn't calculated, but taken as 0.1 eV. The transitions between bands are smeared by 0.1 eV, and their lifetimes, which would smooth peaks and dips, are left out.", "A reflectance is a flat surface's at normal incidence, and the colour is that of its mirror reflection in daylight. They and ε are means over polarisations. The film is free-standing and has that mean ε, and the sunlight is AM1.5G. The sphere is far smaller than the wavelength, and a value for a range is a mean over photon energy.", "The lowest plasmon is taken as the first energy at which ε₁ rises through zero with an ε₂ under 2, or under 5 if that zero is sharp."], "structure": {"cell": {"a": 3.221, "c": 16.165}, "sites": [["Ta", "1a", 0, 0, 0], ["Ta", "2g", 0, 0, 0.2003], ["Ta", "2g", 0, 0, 0.4007], ["W", "2h", 0.5, 0.5, 0.1001], ["W", "2h", 0.5, 0.5, 0.3002], ["Mo", "1d", 0.5, 0.5, 0.5]], "relaxed_in": "r²SCAN", "starting_structure": "a calculated one from the Alexandria database"}, "values": {"unscreened_plasma_energy_of_free_electrons_eV": 7.62, "least_unscreened_plasma_energy_over_polarisations_eV": 7.17, "polarisation_of_plasmon_and_onset": "none, as they are those of the mean ε", "lowest_plasmon_eV": null, "interband_onset_eV": null, "reflectance_percent": {"450 nm": 49, "550 nm": 48, "633 nm": 54, "650 nm": 56}, "permittivity_at_633_nm": {"ε1": -3.2, "ε2": 15}, "interband_ε2": {"0.5 eV": 25, "0.75 eV": 22, "1 eV": 22, "1.25 eV": 23, "1.5 eV": 23, "2 eV": 14, "3 eV": 17, "5 eV": 21}, "plasmonic_quality_−ε1/ε2_at_633_nm": 0.21, "colour_CIELAB": {"L*": 75, "a*": 4, "b*": 0, "C*": 4}, "sunlight_absorbed_by_an_opaque_piece_percent": 35, "daylight_through_a_10_nm_film_percent": 28, "width_of_hyperbolic_range_eV": 0.0, "absorption_of_a_small_sphere_in_water_um2_per_um3": {"400 to 700 nm": 14, "700 to 1350 nm": 4.5}, "mean_interband_ε2_from_800_to_2500_nm": 22}, "ground_state": {"method": "r²SCAN", "program": "dft", "energy_above_hull_meV_per_atom": 10, "magnetic_order": "none"}, "notes_on_the_results": {"notes": ["The free electrons' plasma energy is 7.62 eV (7.8 across c and 7.2 along c). The mean ε₁ first rises through zero at 2.14 eV, but with an ε₂ of 15 that is too damped to count as a plasmon. The mean ε has no plasmon up to 24 eV.", "Up to 8 eV, the mean ε₂ of the transitions between bands has local peaks of 18 at 3.3 eV and 21 at 5.1 eV. It is already over 1 at 0.3 eV, the lowest energy that is looked at, so no onset is given.", "The absorption of a small sphere of it in water has no strong, clear peak between 0.5 and 5 eV. The sphere's plasmon needs ε₁ near −3.5 and a small ε₂.", "From 4.99 eV to 5.07 eV, ε₁ is negative for one polarisation and positive for another. But to count as hyperbolic it has to be larger in size than ε₂ in both, and no such range is 0.05 eV wide. Within that stretch it comes nearest at 5.04 eV, where ε is 0.76 + 22i across c and −0.86 + 21i along c."]}, "run_times": {"this_property": ["r²SCAN single point with independent-particle optics (10 atoms, 392 k-points, 171 bands, k·p interpolation between the k-points): 3.6 min on 4 vCPUs (AMD EPYC)."]}}